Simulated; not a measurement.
{"formula": "BaCe2ZnS5", "space_group": "I4/mcm", "property": "lattice thermal conductivity", "of": {"temperature_K": 300}, "method": {"name": "the phonons' Boltzmann equation by relaxation times, with three-phonon and isotope scattering but none by spins, and wave-like tunnelling between branches, on forces from r²SCAN", "program": "The DFT code and phono3py 4.13, with our own scripts for the force constants", "known_error": "In our tests near 300 K, some in PBEsol, crystals that were too anharmonic for this method or had imaginary modes came out at 0.3 to 4 times the measured value."}, "notes": ["The forces are those of the ferromagnetic state that was calculated, at 0 K. Heat that the spins carry is left out, and so is their scattering of phonons. That scattering would lower the lattice's part, above all where the spins are disordered. In our test at 300 K, MnF₂, MnO and MnTe, and NiO and Fe₂O₃ with a U, came out at 0.7 to 1.4 times their measured conductivities, but Cr₂O₃ at 3.4 times.", "The remaining notes are on the crystal's structure and ground state.", "r²SCAN leaves the 4f electron of trivalent Ce at the Fermi level, which can make an insulator a metal. A partly filled 4f shell has several states in r²SCAN, and a calculation can end in one that is up to 0.1 eV per atom above the lowest.", "Beside the open 4f shell of trivalent Ce, Eu or Yb, the gap in r²SCAN usually opens at the 4f levels, and was 4 to 8 times too narrow in our tests on five oxides.", "r²SCAN can choose the wrong magnetic order, or give one to a crystal that really has none."], "caution": "Some of these results are doubtful; see the notes after them.", "values": {"conductivity_W_per_m_K": null}, "structure": {"cell": {"a": 7.925, "c": 13.652}, "sites": [["Ba", "4a", 0, 0, 0.25], ["Ce", "8h", 0.1625, 0.6625, 0], ["Zn", "4b", 0, 0.5, 0.25], ["S", "4c", 0, 0, 0], ["S", "16l", 0.15, 0.65, 0.3643]], "relaxed_in": "r²SCAN", "starting_structure": "a measured one from the Crystallography Open Database"}, "ground_state": {"method": "r²SCAN", "program": "dft", "energy_above_hull_meV_per_atom": 3, "magnetic_order": "ferromagnetic", "kind_of_order_is_decided_in_this_method": false}, "notes_on_the_results": {"notes": ["The conductivity isn't settled, since the fitted force constants give imaginary phonons, among them one of 42i cm⁻¹ at Γ, moving the atoms mostly perpendicular to c, with 99% of its kinetic energy on Ce, so the crystal is probably unstable at 0 K in this method.", "With the imaginary modes simply left out, phono3py gives 1.1 W/(m K) at 300 K, as a mean over directions, with principal values from 1.0 to 1.1. That is by relaxation times and tunnelling, and without four-phonon scattering. It may be far off, and counts as no value. In our test in DFT, five real crystals with modes of up to 110i cm⁻¹ came out at 0.3 to 1.9 times their measured conductivities.", "Its harmonic spectrum, by frozen waves, isn't settled, since shifts of the atoms by about 0.003 Å changed the energy or the moments by more than harmonic forces allow. So its stability isn't known, and the same may have spoilt the numbers here.", "The remaining notes are on the crystal's structure and ground state.", "The magnetic order is undecided, since the lowest states are too close to rank with confidence.", "The gap depends on the order: in r²SCAN and on the same k-points, another state, with opposed spins and no net moment, has a gap that is 0.16 eV wider.", "A distortion to a lower symmetry strains the crystal by up to 0.3% and shifts atoms by up to 0.05 Å, which is averaged out in the structure that is given."]}, "run_times": {"this_property": ["Drawing of randomly displaced supercells: 3 s on 4 vCPUs (AMD EPYC).", "r²SCAN single point, 70 runs (spin-polarised): from 48 s (54 atoms, 4 k-points) to 9.5 min (90 atoms, 12 k-points) on 16 vCPUs (AMD EPYC), summing to 3.2 h.", "PBEsol+U single point, 4 runs (18 atoms, spin-polarised): from 22 s (16 k-points, light settings) to 2.1 min (3×3×3 k-mesh) on 4 vCPUs (AMD EPYC), summing to 3.7 min.", "PBEsol+U search for the lowest filling of the orbitals, 2 runs (18 atoms, 2×2×2 k-mesh, spin-polarised, light settings): 94 s to 2.7 min each on 4 vCPUs (AMD EPYC).", "PBEsol+U relaxation, 2 runs (18 atoms, spin-polarised): 2.1 min (5×5×5 k-mesh, 2 steps) and 3.2 min (3×3×3 k-mesh, 12 steps) on 16 vCPUs (AMD EPYC).", "PBEsol+U single point with band energies, 2 runs (18 atoms, 5×5×5 k-mesh, spin-polarised): 25 s (bands at 8 k-points) and 36 s (bands at 31 k-points) on 16 vCPUs (AMD EPYC).", "PBEsol+U DFPT permittivity and Born charges with their ground state (18 atoms, 72 k-points, 288-point k-mesh for the field's response in a reduced basis, spin-polarised): 9.3 min on 16 vCPUs (AMD EPYC).", "phono3py, harmonic phonons, after a fit of force constants to given forces (18 atoms, 490 q-points): 36 s on 16 vCPUs (Intel Xeon).", "phono3py, phonon Boltzmann transport by relaxation times with three-phonon scattering, after a fit of force constants to given forces (18 atoms, 490 q-points): 1.9 min on 16 vCPUs (AMD EPYC).", "Together these used 56 vCPU-hours."]}}